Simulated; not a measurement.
{"material": "amorphous SiO₂/largely crystalline HfO₂ with an oxide layer of 50% La and 50% Th", "family": "dipole layers between amorphous silica and largely crystalline hafnia", "design": {"dopant": "Th", "codopant": "La", "share": 50}, "added_cations_1e14_per_cm2": {"La": 3.63, "Th": 3.63}, "method": "Learned potentials made this structure. NEP89 quenched the two films, and PET-MAD relaxed them, and then, with every mass set to 25 u, melted the middle of the stack at 5000 K, held it at 3200 K for 4.5 ps, cooled it to 1400 K in 9 ps and then to 100 K, and relaxed it. r²SCAN at 500 eV (PAW, Γ point, dipole correction) then relaxed it for up to 12 steps, towards 0.12 eV/Å. Atoms tagged 0 stayed where the potentials put them, and those tagged 2 moved as one body. The undoped stacks' and crystalline oxides' values were calculated beforehand in the DFT code, with the same PAW files. A threshold shift is the vacuum step of a blank, which is the same stack with a layer of HfO₂, less this stack's.", "check_against_measurements": "This method missed its check: for six elements, differences between mean shifts were 0.32 V off, where 0.25 was allowed and predicting no change gives 0.44. That supports a large change's direction, and not its size. The other quantities are unchecked. No measured shift was compared for Th.", "limits": "There is no silicon channel, gate metal or fixed charge, and the layer was put at the interface by hand. The potentials have no explicit long-range electrostatics. PET-MAD's energies favour large dipoles more than r²SCAN's do, so it probably exaggerates differences between layers. The slab's free faces can set its gap. The melt's height is fixed by an assumed volume for each oxide, which the added thickness mostly repeats.", "note": "This is one small glass. Its step scatters from glass to glass by 0.6 to 1.2 V, depending on the layer, so only the mean of many is a prediction. A state's shares are as the DFT code divides it among the atoms, and another division would give other shares.", "zero_of_the_shifts": "The blank only adds HfO₂ to HfO₂, which should shift nothing, yet its vacuum step lies 0.26 ± 0.05 V from that of the stack with no layer, for an unknown cause. So the zero of these shifts is unsure by about that much, and those from the blank were mostly more negative than the measured ones.", "threshold_shift_of_all_cells_V": {"mean": -0.472, "standard_error": 0.069, "cells": 128, "mean_from_the_stack_with_no_layer": -0.207}, "r2SCAN": {"vacuum_step_hafnia_less_silica_eV": -0.464, "slab_gap_eV": 3.722, "highest_filled_state_shares": {"Si": 0.01, "O": 0.87, "Hf": 0.01, "Th": 0.09, "La": 0.01}, "lowest_empty_state_shares": {"Si": 0.31, "O": 0.59, "Hf": 0.0, "Th": 0.01, "La": 0.1}, "threshold_shift_V": -0.157, "largest_force_left_eV_per_angstrom": 1.802, "dopants": {"La": {"effective_coordination_number": 4.97, "oxygen_bond_angstrom": 2.429, "share_of_its_oxygens_on_Si": 0.67, "share_of_its_oxygens_on_Hf": 0.17}, "Th": {"effective_coordination_number": 5.71, "oxygen_bond_angstrom": 2.342, "share_of_its_oxygens_on_Si": 0.43, "share_of_its_oxygens_on_Hf": 0.52}}, "Si_O_Si_bridges": 39, "oxygens_on_one_Si": 18, "O_O_bonds": 0}, "structure_from_the_learned_potentials": {"cell_angstrom": [10.5, 10.5, 30.0], "elements": "Si O O Si Si O O O O Si O O O Si O Si O Si O O O O Si O Si Si Si Si O O Si O O O Si Si Si Si O O O O Si O O O Si O O O O O O O O Si O O O O O O O O O Si O Si O Si O Si O O O Hf O O Hf O Hf Hf Hf O O Hf Hf O Hf O O O Hf O Hf O O O O O Hf Hf O O Hf O Hf O O O O O O Hf Hf O O Hf O O O O O Hf O Hf O O O Hf O Hf O O O Hf Hf O O Hf O O O O O O O O Th La O Th O O O O La La Th La O O Th O O O", "tags": "0111101011101010110111000111001100110100100001010011111111011110001000012122112121212112222112111121222122111121111221221211222222122112121121211111111111111111111111", "positions_angstrom": [[6.169, 8.598, 8.693], [2.684, 0.646, 12.399], [9.941, 3.069, 10.135], [9.353, 10.067, 11.209], [9.706, 6.378, 11.968], [3.147, 6.063, 6.934], [3.372, 6.359, 11.088], [7.966, 6.501, 6.191], [5.592, 7.531, 9.995], [2.449, 7.59, 14.711], [8.499, 6.897, 10.907], [3.481, 0.656, 8.354], [2.867, 2.524, 14.401], [1.668, 5.991, 7.624], [5.986, 7.262, 14.693], [1.436, 3.488, 6.325], [9.481, 10.37, 17.162], [2.472, 2.207, 12.873], [7.749, 8.847, 8.885], [7.658, 2.005, 16.047], [5.052, 1.641, 10.316], [2.487, 8.754, 11.049], [9.06, 3.06, 6.671], [9.16, 4.525, 7.315], [2.323, 1.757, 8.542], [10.002, 3.171, 11.793], [4.928, 6.118, 10.754], [2.058, 7.214, 10.653], [2.502, 4.258, 5.312], [5.231, 5.897, 5.534], [8.847, 7.852, 9.601], [9.159, 7.025, 13.331], [0.892, 1.212, 9.063], [1.892, 6.64, 9.104], [6.743, 0.541, 15.894], [6.838, 3.404, 15.726], [6.396, 6.218, 6.678], [3.199, 9.587, 12.338], [6.425, 4.864, 7.615], [9.197, 1.808, 7.704], [9.783, 4.764, 12.186], [5.918, 7.503, 7.534], [6.14, 3.351, 7.038], [2.119, 2.193, 6.989], [5.834, 2.175, 8.108], [2.941, 2.938, 9.473], [3.899, 4.96, 5.962], [5.596, 3.535, 16.803], [10.445, 3.09, 5.73], [4.702, 3.563, 6.289], [5.076, 8.299, 17.874], [3.676, 3.085, 12.034], [3.204, 7.888, 16.136], [0.711, 6.787, 11.461], [0.889, 7.502, 15.026], [4.182, 3.108, 10.496], [4.819, 9.541, 12.304], [8.746, 2.382, 12.44], [7.493, 2.953, 6.156], [5.69, 6.036, 12.193], [9.931, 8.87, 10.199], [10.266, 10.169, 12.489], [6.152, 3.236, 14.217], [9.209, 6.753, 8.522], [0.376, 6.528, 6.704], [5.028, 0.92, 8.772], [9.034, 0.71, 10.088], [9.854, 1.72, 9.187], [5.696, 10.062, 8.272], [9.309, 6.097, 7.074], [1.32, 4.409, 7.685], [3.989, 7.224, 17.361], [7.335, 10.089, 22.87], [7.32, 3.454, 19.024], [2.081, 2.353, 24.636], [5.585, 3.724, 23.16], [3.678, 9.304, 19.476], [2.271, 1.037, 20.598], [3.837, 6.308, 24.263], [5.657, 8.651, 20.962], [2.085, 3.723, 23.163], [5.659, 10.046, 19.191], [9.084, 8.975, 23.163], [5.516, 0.918, 20.856], [5.588, 5.163, 24.687], [7.193, 2.188, 20.619], [0.31, 7.275, 20.537], [7.333, 7.563, 22.679], [0.337, 6.31, 24.263], [0.332, 7.562, 22.679], [9.085, 7.604, 24.636], [7.437, 8.501, 18.984], [1.847, 10.067, 19.284], [5.586, 10.413, 24.686], [1.993, 4.76, 19.086], [5.24, 0.985, 15.52], [8.976, 6.078, 20.68], [9.082, 3.183, 20.964], [2.082, 7.603, 24.638], [0.346, 3.401, 19.126], [2.084, 8.974, 23.164], [7.336, 6.309, 24.262], [3.83, 7.562, 22.68], [7.455, 5.95, 18.532], [0.335, 1.06, 24.261], [0.335, 10.087, 22.873], [0.538, 2.221, 20.687], [5.427, 6.206, 20.142], [2.019, 3.748, 17.193], [1.925, 8.696, 21.062], [0.331, 2.311, 22.677], [4.538, 1.211, 18.611], [7.4, 4.936, 15.542], [9.108, 4.676, 19.08], [7.274, 7.233, 20.528], [9.085, 10.413, 24.686], [3.828, 2.311, 22.677], [5.728, 4.678, 18.73], [0.336, 4.839, 22.874], [2.086, 10.412, 24.687], [2.146, 3.53, 20.946], [5.582, 2.354, 24.632], [2.111, 6.18, 20.736], [3.714, 7.513, 20.529], [2.088, 5.161, 24.688], [3.835, 1.06, 24.261], [9.082, 2.354, 24.632], [3.835, 4.838, 22.873], [5.582, 7.604, 24.635], [9.085, 3.725, 23.161], [10.417, 0.688, 19.607], [7.336, 1.061, 24.259], [3.834, 10.087, 22.873], [1.93, 0.753, 17.637], [7.625, 0.568, 19.555], [5.584, 8.975, 23.162], [3.988, 2.209, 20.45], [7.33, 2.314, 22.676], [5.605, 3.507, 20.97], [9.084, 9.754, 19.0], [9.086, 5.163, 24.686], [9.097, 8.676, 20.98], [7.336, 4.84, 22.871], [3.084, 6.648, 18.563], [6.711, 10.109, 17.202], [7.443, 10.295, 14.593], [2.651, 8.856, 13.707], [3.068, 6.196, 14.171], [5.055, 5.323, 14.352], [6.791, 1.36, 12.756], [3.906, 3.799, 19.024], [6.992, 7.567, 16.782], [7.792, 9.884, 11.706], [0.38, 8.651, 18.989], [8.982, 7.609, 16.088], [0.328, 1.241, 15.182], [10.095, 9.632, 14.751], [6.734, 8.154, 12.69], [3.545, 2.14, 16.621], [9.862, 5.721, 15.335], [0.281, 5.922, 18.901], [4.985, 5.969, 16.952], [10.398, 1.989, 17.05], [4.973, 4.534, 10.189], [9.43, 4.171, 17.121], [1.001, 2.748, 12.35]]}, "structure_after_r2SCAN": {"cell_angstrom": [10.5, 10.5, 30.0], "elements": "Si O O Si Si O O O O Si O O O Si O Si O Si O O O O Si O Si Si Si Si O O Si O O O Si Si Si Si O O O O Si O O O Si O O O O O O O O Si O O O O O O O O O Si O Si O Si O Si O O O Hf O O Hf O Hf Hf Hf O O Hf Hf O Hf O O O Hf O Hf O O O O O Hf Hf O O Hf O Hf O O O O O O Hf Hf O O Hf O O O O O Hf O Hf O O O Hf O Hf O O O Hf Hf O O Hf O O O O O O O O Th La O Th O O O O La La Th La O O Th O O O", "tags": "0111101011101010110111000111001100110100100001010011111111011110001000012122112121212112222112111121222122111121111221221211222222122112121121211111111111111111111111", "positions_angstrom": [[6.169, 8.598, 8.693], [2.759, 0.764, 12.177], [9.861, 3.09, 10.057], [9.536, 10.03, 11.085], [9.736, 6.406, 12.02], [3.147, 6.063, 6.934], [3.388, 6.379, 11.064], [7.966, 6.501, 6.191], [5.558, 7.563, 9.939], [2.408, 7.724, 14.498], [8.558, 6.978, 10.937], [3.481, 0.656, 8.354], [2.803, 2.688, 14.19], [1.668, 5.991, 7.624], [5.88, 6.971, 14.353], [1.436, 3.488, 6.325], [9.199, 10.105, 16.595], [2.421, 2.281, 12.684], [7.749, 8.847, 8.885], [7.314, 1.65, 15.706], [5.039, 1.706, 10.294], [2.522, 8.79, 10.924], [9.06, 3.06, 6.671], [9.16, 4.525, 7.315], [2.323, 1.757, 8.542], [9.935, 3.21, 11.708], [4.911, 6.114, 10.587], [2.06, 7.244, 10.639], [2.502, 4.258, 5.312], [5.231, 5.897, 5.534], [8.877, 7.867, 9.587], [9.24, 7.02, 13.407], [0.892, 1.212, 9.063], [1.892, 6.64, 9.104], [6.421, 0.17, 15.591], [6.465, 3.056, 15.452], [6.396, 6.218, 6.678], [3.254, 9.691, 12.139], [6.425, 4.864, 7.615], [9.197, 1.808, 7.704], [9.74, 4.788, 12.059], [5.918, 7.503, 7.534], [6.14, 3.351, 7.038], [2.119, 2.193, 6.989], [5.834, 2.175, 8.108], [2.897, 2.96, 9.427], [3.899, 4.96, 5.962], [5.309, 3.133, 16.621], [10.445, 3.09, 5.73], [4.702, 3.563, 6.289], [4.987, 7.518, 17.66], [3.62, 3.265, 11.91], [3.101, 7.843, 15.988], [0.736, 6.845, 11.485], [0.853, 7.801, 14.872], [4.16, 3.175, 10.389], [4.876, 9.682, 11.986], [8.714, 2.374, 12.357], [7.493, 2.953, 6.156], [5.746, 5.882, 11.938], [10.043, 8.872, 10.004], [10.637, 10.252, 12.185], [5.815, 2.923, 13.936], [9.209, 6.753, 8.522], [0.376, 6.528, 6.704], [5.028, 0.92, 8.772], [9.019, 0.682, 10.046], [9.854, 1.72, 9.187], [5.696, 10.062, 8.272], [9.309, 6.097, 7.074], [1.32, 4.409, 7.685], [3.758, 6.789, 16.949], [7.091, 9.458, 22.428], [7.165, 2.778, 18.658], [1.838, 1.722, 24.194], [5.342, 3.093, 22.718], [3.424, 8.754, 18.99], [1.995, 0.413, 20.207], [3.593, 5.677, 23.821], [5.422, 8.054, 20.518], [1.841, 3.092, 22.721], [5.436, 9.464, 18.762], [8.841, 8.344, 22.721], [5.274, 0.3, 20.452], [5.344, 4.532, 24.245], [7.003, 1.465, 20.207], [0.051, 6.786, 20.079], [7.09, 6.932, 22.237], [0.093, 5.679, 23.821], [0.088, 6.931, 22.237], [8.841, 6.973, 24.194], [7.251, 7.896, 18.538], [1.603, 9.544, 18.8], [5.343, 9.782, 24.244], [1.745, 4.222, 18.747], [4.913, 0.636, 15.258], [8.797, 5.495, 20.294], [8.854, 2.562, 20.578], [1.838, 6.972, 24.196], [0.075, 2.879, 18.744], [1.84, 8.343, 22.722], [7.093, 5.678, 23.82], [3.586, 6.931, 22.238], [7.106, 5.307, 18.331], [0.092, 0.429, 23.819], [0.091, 9.456, 22.431], [0.259, 1.59, 20.247], [5.121, 5.575, 19.895], [1.637, 3.511, 16.771], [1.672, 8.131, 20.594], [0.088, 1.68, 22.235], [4.294, 0.656, 18.224], [7.014, 4.569, 15.341], [8.847, 4.133, 18.75], [7.062, 6.689, 20.099], [8.841, 9.782, 24.244], [3.585, 1.68, 22.235], [5.501, 3.978, 18.652], [0.093, 4.208, 22.431], [1.842, 9.781, 24.245], [1.874, 2.909, 20.542], [5.339, 1.723, 24.19], [1.861, 5.616, 20.291], [3.491, 6.95, 20.056], [1.844, 4.53, 24.246], [3.592, 0.429, 23.819], [8.839, 1.723, 24.19], [3.592, 4.207, 22.431], [5.339, 6.973, 24.192], [8.842, 3.094, 22.719], [10.113, 0.077, 19.16], [7.092, 0.43, 23.817], [3.591, 9.456, 22.431], [1.652, 0.469, 17.339], [7.422, -0.14, 19.188], [5.341, 8.344, 22.72], [3.699, 1.538, 20.042], [7.087, 1.683, 22.234], [5.383, 2.84, 20.566], [8.857, 9.145, 18.273], [8.843, 4.532, 24.244], [8.86, 8.052, 20.528], [7.092, 4.209, 22.429], [2.821, 6.11, 18.088], [6.436, 9.68, 16.855], [7.126, 9.99, 14.283], [2.815, 8.986, 13.559], [2.801, 6.292, 13.879], [4.667, 5.063, 13.867], [6.758, 1.227, 12.462], [3.593, 3.183, 18.638], [6.82, 6.81, 16.396], [8.098, 9.741, 11.81], [0.163, 8.125, 18.475], [8.933, 7.295, 16.372], [0.331, 1.053, 14.814], [9.865, 9.504, 14.263], [6.651, 8.069, 12.539], [3.277, 1.809, 16.32], [10.411, 5.755, 15.823], [0.033, 5.442, 18.398], [4.467, 5.618, 16.125], [10.11, 1.699, 16.625], [4.894, 4.571, 9.931], [9.166, 3.87, 16.761], [0.961, 2.782, 12.167]]}, "run_times": ["melt and quench of 2 cells with the learned potential PET-MAD, 64 runs (166 atoms): 2,621 to 6,286 s each on 4 vCPUs (AMD EPYC, Intel Xeon).", "r²SCAN relaxation, 128 runs (166 atoms): 142 to 2,035 s each on 16 vCPUs (AMD EPYC, Intel Xeon).", "HSE06 single point, 4 runs (166 atoms): 445 to 639 s each on 16 vCPUs (AMD EPYC)."]}